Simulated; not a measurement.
{"formula": "Ca8Pt2Bi", "space_group": "C2/m", "property": "plasma frequency and Fermi velocity", "method": {"name": "r²SCAN", "program": "The DFT code and BoltzTraP2 26.3.1", "known_error": "In our tests on 28 metals, its plasma frequencies missed the measured ones by 13% in the median and were mostly too high, most of all in the magnets Fe and FeSn, at 1.7 and 2.6 times the measured."}, "notes": ["BoltzTraP2 interpolated the bands from 1412 irreducible k-points. The sums over the Fermi surface are at 300 K, without spin–orbit coupling. The plasma frequency is Drude's, unscreened. All electrons are taken to have one mean free path λ, which isn't calculated. Correlations that make electrons heavier are left out."], "values": {"plasma_frequency_eV": 2.13, "rms_fermi_velocity_1e5_m_per_s": 3.23, "resistivity_times_mean_free_path_1e-16_ohm_m2": 37.8, "lowest_plasma_frequency_eV": 1.88, "highest_plasma_frequency_eV": 2.33, "resistivity_times_mean_free_path_along_best_axis_1e-16_ohm_m2": 31.2, "resistivity_times_mean_free_path_along_worst_axis_1e-16_ohm_m2": 47.2}, "structure": {"cell": {"a": 9.247, "b": 13.501, "c": 5.631, "beta": 103.1}, "sites": [["Ca", "4g", 0, 0.2467, 0], ["Ca", "4i", 0.3827, 0, 0.2063], ["Ca", "8j", 0.1973, 0.1369, 0.5839], ["Pt", "4h", 0, 0.3157, 0.5], ["Bi", "2a", 0, 0, 0]], "relaxed_in": "r²SCAN", "starting_structure": "a calculated one from the Alexandria database"}, "ground_state": {"method": "r²SCAN", "program": "dft", "energy_above_hull_meV_per_atom": 76, "magnetic_order": "none"}, "notes_on_the_results": {"notes": ["The plasma frequency is 2.33 eV at 14° from a, 2.16 at 14° from the normal to the ab plane and 1.88 along b, with a root mean square of 2.13. On their own k-mesh, these sums have 0.52 states per eV and atom at the Fermi level.", "The resistivity times λ is 31.2 × 10⁻¹⁶ Ω m² along a, 38.2 normal to the ab plane and 47.2 along b, with a harmonic mean of 37.8."]}, "run_times": {"this_property": ["r²SCAN single point with band energies, 7 runs (11 atoms, 144 k-points): from 11 s (bands at 72 k-points) to 55 s (bands at 1,412 k-points) on 16 vCPUs, summing to 3.0 min.", "BoltzTraP2, band interpolation and Boltzmann transport, 4 runs (11 atoms, 6 bands): from 2 s (72 irreducible k-points) to 9 s (1,412 irreducible k-points) on 4 vCPUs (AMD EPYC), summing to 16 s.", "Together these used 50 vCPU-minutes."]}}